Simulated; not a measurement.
{"formula": "LiAlCr4S8", "space_group": "F-43m", "property": "electric field gradients and quadrupole couplings", "method": {"name": "r²SCAN", "program": "dft", "known_error": "In our tests on 74 crystals, none a known magnet or with a U, 83 quadrupole couplings lay typically 10% from the measured ones, but small ones can be far off, and in four salts with nearly degenerate d orbitals Fe's Mössbauer splittings were mostly 1.6 to 3 times too large."}, "notes": ["The gradients are for atoms at rest. Vzz is the tensor's principal value of largest size. A coupling is the size of eQVzz/h, for the isotope's tabulated quadrupole moment Q (Stone, IAEA, INDC(NDS)-0833, 2021). A site's number counts its element's sites in the structure's order.", "The gradients are those of the magnetic state, whose order, uneven filling of the orbitals or slight distortion can give a site a gradient or an asymmetry that the structure's symmetry forbids. Where it makes a site's atoms differ, the largest is given. An NQR line leaves out the hyperfine field of that order, which would split it.", "The remaining notes are on the crystal's structure and ground state.", "r²SCAN can choose the wrong magnetic order, or give one to a crystal that really has none."], "caution": "The crystal's structure or ground state is in some doubt; see the notes after the results.", "structure": {"cell": {"a": 10.015}, "sites": [["Li", "4a", 0, 0, 0], ["Al", "4c", 0.25, 0.25, 0.25], ["Cr", "16e", 0.6285, 0.6285, 0.6285], ["S", "16e", 0.3818, 0.3818, 0.3818], ["S", "16e", 0.8638, 0.8638, 0.8638]], "relaxed_in": "r²SCAN", "starting_structure": "a calculated one, made by putting other elements into a structure from the Materials Project or the Crystallography Open Database and relaxing it with the learned potential PET-OMat"}, "values": {"sites": {"Li": {"Vzz_1e21_V_per_m2": 0.0}, "Al": {"Vzz_1e21_V_per_m2": 0.082, "asymmetry": 0.0, "isotope": "27Al", "quadrupole_coupling_size_MHz": 0.291, "highest_NQR_line_MHz": 0.087}, "Cr": {"Vzz_1e21_V_per_m2": -0.56, "asymmetry": 0.34, "isotope": "53Cr", "quadrupole_coupling_size_MHz": 2.05, "highest_NQR_line_MHz": 1.04}, "S1": {"Vzz_1e21_V_per_m2": 5.18, "asymmetry": 0.02, "Vzz_axis": "along ⟨111⟩ (towards a neighbouring Al)", "isotope": "33S", "quadrupole_coupling_size_MHz": 8.69, "highest_NQR_line_MHz": 4.34}, "S2": {"Vzz_1e21_V_per_m2": -2.59, "asymmetry": 0.03, "Vzz_axis": "along ⟨111⟩ (towards a neighbouring Li)", "isotope": "33S", "quadrupole_coupling_size_MHz": 4.35, "highest_NQR_line_MHz": 2.17}}}, "ground_state": {"method": "r²SCAN", "program": "dft", "energy_above_hull_meV_per_atom": 0, "magnetic_order": "antiferromagnetic"}, "notes_on_the_results": {"notes": ["By Löwdin's projections, S1's p orbital along the axis of Vzz holds 1.50 electrons, and the two across it 1.65 each on average; S2's p orbital along the axis of Vzz holds 1.65 electrons, and the two across it 1.56 each on average. These counts move charge from anions to cations, so they compare only between sites with like neighbours, and to about 0.03 electron. In our tests an imbalance of under 0.2 electron followed the gradient poorly.", "The remaining notes are on the crystal's structure and ground state.", "Without a U, the gap in r²SCAN of a compound with moments on an open d shell can be several times too narrow."]}, "run_times": {"this_property": ["r²SCAN single point with electric field gradients (28 atoms, 108 k-points, spin-polarised): 24 s on 16 vCPUs (AMD EPYC).", "r²SCAN single point (28 atoms, 108 k-points, spin-polarised): 30 s on 16 vCPUs (AMD EPYC).", "Together these used 14 vCPU-minutes."]}}